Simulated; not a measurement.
{"formula": "Ca2Zn2Si3", "space_group": "Cmcm", "property": "plasma frequency and Fermi velocity", "method": {"name": "r²SCAN", "program": "The DFT code and BoltzTraP2 26.3.1", "known_error": "In our tests on 28 metals, its plasma frequencies missed the measured ones by 13% in the median and were mostly too high, most of all in the magnets Fe and FeSn, at 1.7 and 2.6 times the measured."}, "notes": ["BoltzTraP2 interpolated the bands from 14405 irreducible k-points. The sums over the Fermi surface are at 300 K, without spin–orbit coupling. The plasma frequency is Drude's, unscreened. All electrons are taken to have one mean free path λ, which isn't calculated. Correlations that make electrons heavier are left out."], "structure": {"cell": {"a": 4.451, "b": 18.003, "c": 6.662}, "sites": [["Ca", "4c", 0, 0.0501, 0.25], ["Ca", "4c", 0, 0.8451, 0.25], ["Zn", "8f", 0, 0.3131, 0.5583], ["Si", "4c", 0, 0.2241, 0.25], ["Si", "8f", 0, 0.4412, 0.0737]], "relaxed_in": "r²SCAN", "starting_structure": "a calculated one from the Alexandria database"}, "values": {"plasma_frequency_eV": 2.38, "rms_fermi_velocity_1e5_m_per_s": 4.55, "resistivity_times_mean_free_path_1e-16_ohm_m2": 45.3, "lowest_plasma_frequency_eV": 1.58, "highest_plasma_frequency_eV": 3.33, "resistivity_times_mean_free_path_along_best_axis_1e-16_ohm_m2": 26.6, "resistivity_times_mean_free_path_along_worst_axis_1e-16_ohm_m2": 83.0}, "ground_state": {"method": "r²SCAN", "program": "dft", "energy_above_hull_meV_per_atom": 56, "magnetic_order": "none"}, "notes_on_the_results": {"notes": ["The plasma frequency is 3.33 eV along a, 1.84 along c and 1.58 along b, with a root mean square of 2.38. On their own k-mesh, these sums have 0.20 states per eV and atom at the Fermi level.", "The resistivity times λ is 26.6 × 10⁻¹⁶ Ω m² along a, 60.2 along c and 83.0 along b, with a harmonic mean of 45.3."]}, "run_times": {"this_property": ["r²SCAN single point with band energies, 24 runs (14 atoms, 162 k-points): from 13 s (bands at 80 k-points) to 60 s (bands at 1,801 k-points) on 16 vCPUs (AMD EPYC), summing to 13 min.", "BoltzTraP2, band interpolation and Boltzmann transport, 5 runs (14 atoms): from 5 s (6 bands, 80 irreducible k-points) to 49 s (7 bands, 2,423 irreducible k-points) on 4 vCPUs (AMD EPYC), summing to 73 s.", "BoltzTraP2, band interpolation and Boltzmann transport, 2 runs (14 atoms, 7 bands): 2.4 min (6,731 irreducible k-points) and 13 min (14,405 irreducible k-points) on 32 vCPUs.", "Together these used 12 vCPU-hours."]}}